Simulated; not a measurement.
{"material": "amorphous InGaZnO₄", "defect": "Mg in place of Zn", "method": "These results are calculated by density functional theory, in the hybrid HSE06 unless a key names another functional. The film is modelled by 6 periodic cells, with no surface, which were chosen from 8 for a low energy and a wide gap. First the learned potential PET-MAD-S 1.6 quenched them from the melt at about 60 K/ps, with springs to keep hot anions from pairing. r²SCAN then aged each by keeping whichever of over 100 local disturbances lowered it, and r²SCAN+rVV10 relaxed it to zero stress. Plain r²SCAN then relaxed its atoms once more. Each site is a random Zn atom of a cell. The film only relaxes about the defect, and isn't melted or annealed with it, so an impurity that was there during growth may be bonded otherwise. Our plane-wave PAW DFT code relaxed each charge at fixed volume and spin, first in r²SCAN (500 eV) from distorted starts and from the neighbouring charges' structures, and then in HSE06 (450 eV) from the best of those, at the k-point (¼, ¼, ¼), with Γ too for the band edges. Spin–orbit coupling and zero-point motion are left out. Charged cells have Kumagai and Oba's correction, and vertical levels that of Gake et al., both in our own code, with the film's dielectric constants from perturbation theory in r²SCAN, at Γ in one to three of its cells.", "known_error": "In our tests, mostly on vacancies, H and main-group guests in oxides and nitrides, a site's thermodynamic level in HSE06 moved by 0.05 eV in VASP at the same structures (root mean square), by 0.2 in a cell four times as large, and by 0.2 with 60% more starts, which moved a mean of six sites by 0.1. Most hardly moved, and a few by 1 eV or more. Those starts moved HSE06's vertical levels by 0.4 eV, and formation energies in both HSE06 and r²SCAN by 0.2, apart from two sites in Si₃N₄. Where we compared them, HSE06's gaps of such cells lay from about 1.5 eV under measured ones (SiO₂ and AlN) to about 1 over (Nb₂O₅), so whether a level near an edge is in a real film's gap isn't settled.", "check_against_measurements": "In HSE06, eleven vertical levels in amorphous oxides were 0.9 eV from measured absorption, photoemission and detrapping energies (root mean square), which misses our bar of 0.6, though an absorption also has the attraction that these leave out. The error in a change was 1.2 eV, against 2.1 for predicting none. HSE06's thermodynamic levels in two silicate glasses failed against redox potentials in melts: under 80% of pairs were in order, and changes were worse than predicting none. A melt compensates each charge and these cells don't, and the errors follow the defect's charge, by about 1 eV for each unit.", "definitions": "A level is the Fermi level at which two relaxed charges are equal in energy, whatever barrier lies between them. A vertical level keeps the atoms of its first charge, and has no attraction between electron and hole. Each method's edges are its own highest filled and lowest empty levels of the same cell with nothing added. They can be tail states, and they and the film's own traps can lie on the miscoordinated atoms that a fast quench leaves. U is the level at which a charge gains an electron less that at which it loses one. It is given only at sites where every carrier is on or beside the defect, and the spin on the Mg changes in both steps with no bond between anions made or broken, so its mean needn't be the difference of the mean levels. A carrier counts as spread if under about half of it lies in a sphere of 15 atoms' volume. So small a cell can't hold a shallow, hydrogen-like state. A state with no unpaired electron is spin-restricted. Each method has its own state of each charge, which is the lowest that it found, except that one with a spread carrier has to be 0.7 eV lower to count, and one with a carrier trapped elsewhere 0.5 eV. Charges that weren't tried can be lower, as the film itself can trap further carriers. A bond is any contact within 0.45 Å of the covalent radii's sum that no third atom bridges at over 80°. Formation energies have the Fermi level at the method's own valence edge, and exchange atoms with hcp Mg and hcp Zn. They leave out what the glass itself gained, where undoing the defect shows a gain. If the Mg held all the change, its formal valence would be the charge plus 2. An atom's spin or share is that in its Voronoi cell.", "charges_tried": ["+1", "0", "−1"], "site": "2 of 6", "place_angstrom": [10.04, 3.86, 6.28], "bonds_of_the_Zn_that_was_there_in_r2scan": "O at 1.90, O at 1.93, O at 1.96, O at 2.04 Å", "the_host_cells_atoms_by_number_of_bonds_in_r2scan": {"Ga": {"4": 6, "5": 8, "6": 1}, "In": {"5": 10, "6": 5}, "O": {"3": 24, "4": 36}, "Zn": {"4": 9, "5": 6}}, "structure_before_relaxing_made_from_the_r2scan_host": {"lattice_angstrom": [[10.762, 0.066, 0.097], [0.063, 10.805, 0.177], [0.095, 0.18, 10.939]], "positions_angstrom": {"Ga1": [2.59, 1.94, 9.95], "Ga2": [9.46, 5.18, 1.3], "Ga3": [8.39, 5.13, 3.94], "Ga4": [1.26, 4.55, 8.1], "Ga5": [6.29, 9.72, 11.12], "Ga6": [4.01, 0.73, 1.12], "Ga7": [6.74, 2.55, 2.58], "Ga8": [10.68, 6.8, 5.81], "Ga9": [8.2, 8.57, 4.91], "Ga10": [0.87, 7.82, 10.65], "Ga11": [3.27, 10.95, 4.59], "Ga12": [10.82, 9.31, 8.26], "Ga13": [5.03, 8.96, 6.16], "Ga14": [10.84, 10.17, 5.41], "Ga15": [7.65, 3.0, 7.92], "In16": [9.28, 6.02, 9.02], "In17": [0.11, 2.49, 3.29], "In18": [4.53, 4.32, 8.61], "In19": [1.58, 4.73, 0.12], "In20": [3.79, 6.86, 1.08], "In21": [5.02, 1.25, 7.4], "In22": [2.47, 7.81, 7.76], "In23": [6.45, 4.66, 0.59], "In24": [7.12, 6.26, 6.6], "In25": [5.58, 7.35, 9.18], "In26": [9.94, 1.98, 0.24], "In27": [10.5, 1.49, 8.12], "In28": [7.66, 9.73, 8.04], "In29": [9.11, 10.71, 2.88], "In30": [1.54, -0.77, 1.87], "O31": [0.79, 1.58, 9.8], "O32": [6.65, 2.2, 6.33], "O33": [8.01, 4.81, 7.81], "O34": [10.56, 5.55, 7.14], "O35": [3.7, 5.92, 4.23], "O36": [1.93, 3.27, 3.97], "O37": [2.5, 5.78, 7.56], "O38": [8.74, 2.41, 9.47], "O39": [5.19, 3.3, 3.35], "O40": [0.21, 6.23, 1.0], "O41": [3.24, 0.99, 2.78], "O42": [0.17, 4.73, 9.59], "O43": [0.91, 6.65, 4.17], "O44": [9.47, 10.35, 9.03], "O45": [1.7, 10.01, 4.28], "O46": [2.45, 6.85, 10.43], "O47": [6.78, 5.02, 4.88], "O48": [5.78, 6.3, 1.88], "O49": [5.98, 2.78, 8.81], "O50": [10.55, 3.63, 1.44], "O51": [3.52, 1.16, 5.84], "O52": [9.92, 0.97, 4.46], "O53": [4.34, 8.73, 8.19], "O54": [4.11, 3.74, 6.53], "O55": [4.89, 8.53, 10.82], "O56": [5.25, 6.01, 7.52], "O57": [10.02, 9.07, 4.0], "O58": [6.51, 7.97, 5.59], "O59": [0.98, 3.03, 7.03], "O60": [4.65, 9.75, 4.46], "O61": [8.87, 6.41, 2.65], "O62": [7.66, 8.47, 0.38], "O63": [3.41, 2.37, 0.53], "O64": [7.3, 1.08, 3.52], "O65": [8.87, 6.82, 5.34], "O66": [8.54, 0.46, 0.73], "O67": [9.07, 2.29, 6.86], "O68": [7.85, 4.05, 2.41], "O69": [2.81, 10.54, 0.41], "O70": [7.53, 7.61, 8.38], "O71": [5.66, 10.69, 1.51], "O72": [9.84, 4.11, 4.41], "O73": [6.04, 10.35, 6.89], "O74": [6.3, 2.59, 0.79], "O75": [10.92, 0.94, 1.97], "O76": [0.5, 8.24, 6.59], "O77": [1.64, 9.1, 9.21], "O78": [10.29, 7.79, 9.43], "O79": [2.63, 3.78, 9.35], "O80": [3.59, 0.92, 8.82], "O81": [8.37, 5.52, 10.86], "O82": [0.57, 10.71, 7.01], "O83": [2.87, 4.91, 1.76], "O84": [3.44, 7.96, 5.93], "O85": [5.09, 5.59, 10.27], "O86": [6.61, 10.75, 9.64], "O87": [8.71, 9.92, 6.14], "O88": [10.83, 8.96, 1.07], "O89": [7.55, 9.1, 3.23], "O90": [2.63, 8.15, 2.28], "Zn91": [9.31, 9.74, 10.92], "Zn92": [3.38, 3.04, 2.48], "Zn93": [2.5, 2.79, 5.85], "Zn94": [7.36, 7.53, 2.01], "Zn95": [2.01, 5.19, 3.55], "Zn96": [7.1, 1.61, 10.35], "Zn97": [2.75, 7.88, 4.16], "Zn98": [6.07, 10.35, 3.41], "Zn99": [5.56, 3.35, 5.28], "Zn100": [5.35, 5.39, 3.52], "Zn101": [10.63, 7.55, 2.73], "Zn102": [8.13, 1.13, 5.47], "Zn103": [3.49, 9.87, 9.66], "Zn104": [3.84, 5.79, 6.11], "Mg105": [10.04, 3.86, 6.28]}}, "gap_in_hse06_ev": 2.61, "gap_in_r2scan_ev": 1.39, "levels": [{"charges": "+1/0", "above_valence_edge_in_hse06_ev": 0.41, "below_conduction_edge_in_hse06_ev": 2.2, "above_valence_edge_in_r2scan_ev": -0.02, "notes_on_hse06": ["Here a carrier lies mainly on the film's atoms beyond the defect's first neighbours at charge +1, in a trap that the film has anyway or that the defect made."]}, {"charges": "0/−1", "above_valence_edge_in_hse06_ev": null, "below_conduction_edge_in_hse06_ev": null, "notes_on_hse06": ["Here there is no value, as a carrier is spread over the cell at charge −1."]}], "states_in_hse06": [{"charge": "+1", "unpaired_electrons": 1, "carriers": "some trapped elsewhere in the film", "lowest_of_the_charges_tried_at_fermi_levels": "below 0.41 eV", "formation_energy_in_r2scan_ev": -2.55, "correction_included_in_hse06_ev": 0.11, "bonds_of_the_added_Mg": "O at 1.93, O at 1.96, O at 1.98, O at 2.06, O at 2.23 Å", "atoms_with_most_spin": [{"atom": "O84", "spin": 0.43, "from_the_added_atom_angstrom": 5.8, "bonds": "Zn at 1.93, Ga at 2.04, Zn at 2.07, In at 2.21 Å"}, {"atom": "O35", "spin": 0.42, "from_the_added_atom_angstrom": 5.4, "bonds": "Zn at 1.92, Zn at 1.93, Zn at 2.02, Zn at 2.32 Å"}], "other_minima": [{"uncorrected_energy_over_this_in_hse06_ev": 0.22, "unpaired_electrons": 1}], "unpaired_electrons_tried_in_either_method": [1], "starts": {"HSE06": 3, "r²SCAN": 17}, "largest_force_ev_per_angstrom": 0.032, "relaxed_positions_of_atoms_that_moved_over_0.15_angstrom": {"O33": [8.23, 4.74, 7.64], "O37": [2.62, 5.72, 7.67], "O53": [4.31, 8.66, 7.99], "O55": [4.85, 8.58, 10.66], "O84": [3.52, 7.7, 5.81], "Zn97": [2.62, 8.01, 4.13], "Mg105": [9.92, 3.92, 6.42]}}, {"charge": "0", "unpaired_electrons": 0, "lowest_of_the_charges_tried_at_fermi_levels": "above 0.41 eV", "formation_energy_in_r2scan_ev": -2.58, "bonds_of_the_added_Mg": "O at 1.93, O at 1.96, O at 1.98, O at 2.06, O at 2.23 Å", "unpaired_electrons_tried_in_either_method": [0], "starts": {"HSE06": 1, "r²SCAN": 8}, "largest_force_ev_per_angstrom": 0.013, "relaxed_positions_of_atoms_that_moved_over_0.15_angstrom": {"O33": [8.2, 4.75, 7.64], "Mg105": [9.89, 3.94, 6.43]}}, {"charge": "−1", "unpaired_electrons": 1, "carriers": "some spread over the cell", "bonds_of_the_added_Mg": "O at 1.93, O at 1.96, O at 1.98, O at 2.06, O at 2.22 Å", "atoms_with_most_spin": [{"atom": "In23", "spin": 0.03, "from_the_added_atom_angstrom": 6.1, "bonds": "O at 2.06, O at 2.06, O at 2.08, O at 2.19, O at 2.38 Å"}], "unpaired_electrons_tried_in_either_method": [1], "starts": {"HSE06": 2, "r²SCAN": 12}, "largest_force_ev_per_angstrom": 0.013, "relaxed_positions_of_atoms_that_moved_over_0.15_angstrom": {"O33": [8.2, 4.74, 7.63], "Mg105": [9.89, 3.94, 6.43]}}]}